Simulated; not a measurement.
{"property": "how strain changes a hop's barrier", "host": "zinc-blende InP", "formula": "InP", "defect": "an interstitial Ni", "symbol": "Ni_i", "method": "Plane-wave PAW DFT, in a supercell of 256 sites with one k-point away from Γ, Gaussian smearing of 0.01 eV and no symmetry, at 0 K and without vibrations, dispersion or spin–orbit coupling. The starts are the lowest form and the highest saddle of the lowest path for long-range travel that a search with elastic bands had found in r²SCAN, without strain and with an older build. r²SCAN relaxed the atoms to 0.005 eV/Å without strain, and to 0.01 at each strain of the series. The saddle, to twice those forces, came from a minimum-mode search that tested its curvature and order once but not its ends, and was mostly followed by relaxations across that mode and our own Newton steps along it. HSE06 and PBEsol each moved the atoms again, without strain. Each method has its own lattice and elastic constants, and its cutoff's middle is 570 eV in r²SCAN, 390 eV in HSE06 and 390 eV in PBEsol. Each relaxed cell was searched for lower electronic states. A strained one starts from the unstrained structure and magnetic order, so another form may come lower under strain. Dipoles come from the stress less the perfect supercell's, averaged over the defect's own symmetry.", "known_error": "This kind missed its check against measurements. The main methods missed five measured migration volumes, all small, by 93% of their mean size on average. Only one was in a host with a gap, germanium, where r²SCAN has the right sign but over twice the size. No saddle's anisotropy was checked. A migration volume can depend on the supercell's size, mostly in oxides and Ge. In r²SCAN a larger supercell changed 13 of 77 migration volumes by over 10% and 0.5 Å³, with a median of 19% among those. Ten of them were among the 32 in oxides, and two among the five in Ge.", "definitions": "Strain and stress are positive in tension. The conventional cell's a lies along x and its b in the plane of x and y, and tensors are listed as xx, yy, zz, yz, xz and xy. The elastic dipole is minus the formation energy's slope in the strain, with the atoms' chemical potentials fixed. The relaxation volume is that energy's slope in the pressure, where 1 Å³ is 6.24 meV/GPa. It's the crystal's change of volume at a fixed number of sites. An atom's listed neighbours are only its nearest, and may leave out bonds that are over about a tenth longer. The barrier is the saddle's energy over the lowest form's, which needn't lie beside it, and leaves out the defect's formation. The migration dipole is the saddle's less the mean over the lowest form's orientations, and a positive migration volume means that pressure raises the barrier. Under biaxial strain the crystal is a film on the named plane with a free face, and under uniaxial stress a bar along the named direction with free sides, both by linear elasticity. Slopes are for the printed orientation under each equivalent plane or direction. The series takes at each sign the one that lowers the energy most, as if the defect could turn, and does so for the form and the saddle separately, so it gives the easiest copy of this hop, which needn't be enough for long-range travel. The barrier's slopes hold only while a strain splits the lowest form's orientations by less than kT.", "notes": ["This charge needn't be the stable one at a given Fermi level."], "host_crystal": {"space_group": "F-43m", "a_b_c_Å": {"r²SCAN": [5.907, 5.907, 5.907], "HSE06": [5.902, 5.902, 5.902], "PBEsol": [5.878, 5.878, 5.878]}, "volume_per_atom_Å3": {"r²SCAN": 25.76, "HSE06": 25.7, "PBEsol": 25.39}, "bulk_modulus_GPa": {"r²SCAN": 68, "HSE06": 69, "PBEsol": 67}, "elastic_constants_in_r²SCAN_GPa": {"C11": 98, "C12": 53, "C44": 46}, "band_gap_eV": {"r²SCAN": 1.03, "HSE06": 1.36, "PBEsol": 0.57}, "gap_under_pressure_meV_per_GPa": {"r²SCAN": 85.4, "HSE06": 88.5, "PBEsol": 80.2}}, "lowest_form": {"charge": 0, "net_spin_μB": 0, "structure_in_r²SCAN": {"point_group_within_0.04_Å": "3m", "in_words": "One Ni lies between the sites, with 3 P at 2.34 Å and 3 In at 2.64 Å.", "nearest_atoms_Å": ["Ni 0.00 0.00 0.00", "P -0.90 -0.90 1.96", "P 1.96 -0.90 -0.90", "P -0.90 1.96 -0.90", "In 0.51 0.51 -2.54", "In 0.51 -2.54 0.51", "In -2.54 0.51 0.51"]}, "Bader_charges_and_volumes_in_r²SCAN": "Ni +0.02 e and 15.2 Å³; the perfect host's In +0.97 e and 21.6 Å³; the perfect host's P -0.97 e and 30.0 Å³", "elastic_dipole_eV": {"r²SCAN": [1.6, 1.6, 1.6, 1.6, 1.6, 1.6], "HSE06": [1.5, 1.5, 1.5, 1.3, 1.3, 1.3], "PBEsol": [1.5, 1.5, 1.5, 1.5, 1.5, 1.5]}, "relaxation_volume_Å3": {"r²SCAN": 3.8, "HSE06": 3.4, "PBEsol": 3.7}}, "saddle": {"charge": 0, "net_spin_μB": 0, "structure_in_r²SCAN": {"point_group_within_0.04_Å": "m", "in_words": "One Ni lies between the sites, with 2 P at 2.32 Å, 1 In at 2.35 Å, 1 P at 2.48 Å and 2 In at 2.88 Å. One In has 1 Ni at 2.35 Å, 1 P at 2.40 Å and 3 P at 2.65 to 2.69 Å, and lies 0.66 Å from a site of In, which in the perfect crystal has 4 neighbours at a mean 2.56 Å. The host's other largest moves are P by 0.50 Å.", "nearest_atoms_Å": ["In 0.74 -0.64 0.64", "Ni -0.74 0.64 -0.64", "P -1.06 -1.60 -1.11", "P -1.06 1.11 1.60", "P 2.10 -2.04 2.04", "P 1.65 1.12 -1.12", "In -2.61 -0.20 -2.66", "In -2.61 2.66 0.20"]}, "Bader_charges_and_volumes_in_r²SCAN": "Ni +0.04 e and 14.6 Å³; In +0.91 e and 21.3 Å³", "elastic_dipole_eV": {"r²SCAN": [1.3, 1.3, 1.3, -2.7, 2.6, -2.6], "HSE06": [1.0, 1.0, 1.0, -2.5, 2.5, -2.5], "PBEsol": [1.0, 0.9, 0.9, -2.4, 2.2, -2.2]}, "relaxation_volume_Å3": {"r²SCAN": 3.0, "HSE06": 2.3, "PBEsol": 2.3}}, "hop": {"largest_moves_between_its_ends": "Ni by (-1.9, -1.9, 0.0) Å", "barrier_eV": {"r²SCAN": 0.75, "HSE06": 0.79, "PBEsol": 0.65}, "migration_dipole_eV": {"r²SCAN": [-0.3, -0.3, -0.3, -2.7, 2.6, -2.6], "HSE06": [-0.5, -0.5, -0.5, -2.5, 2.5, -2.5], "PBEsol": [-0.5, -0.6, -0.6, -2.4, 2.2, -2.2]}, "migration_volume_Å3": {"r²SCAN": -0.8, "HSE06": -1.1, "PBEsol": -1.4}, "slopes_of_the_barrier": {"meV_per_%_of_biaxial_strain": {"(0 0 1), (0 1 0), (1 0 0)": {"r²SCAN": 3, "HSE06": 4, "PBEsol": 5}}, "meV_per_%_of_strain_under_uniaxial_stress": {"[1 1 0], [1 0 -1]": {"r²SCAN": 27, "HSE06": 28, "PBEsol": 25}, "[1 -1 0], [1 0 1]": {"r²SCAN": -24, "HSE06": -23, "PBEsol": -20}, "[0 1 1]": {"r²SCAN": 29, "HSE06": 28, "PBEsol": 28}, "[0 1 -1]": {"r²SCAN": -25, "HSE06": -23, "PBEsol": -22}}}, "classical_rates_with_an_assumed_prefactor_of_1e13_per_s": {"at_400_°C": {"log10_of_hops_per_s": {"r²SCAN": 7.4, "HSE06": 7.1, "PBEsol": 8.1}, "factor_at_1_GPa_of_pressure": {"r²SCAN": 1.1, "HSE06": 1.1, "PBEsol": 1.2}, "range_of_the_methods_in_decades": 1.1}}}, "agreement_of_the_methods": "Each of the defect's volumes and slopes has 3 methods. Of the 7 that aren't close to zero, they agree on every sign, and their range is a median 15% of the largest size.", "series_in_r²SCAN": {"hydrostatic_pressure": {"volume_change_%": [-1.5, 0.0, 1.5], "pressure_GPa": [1.06, 0.0, -0.99], "lowest_form": {"change_in_formation_energy_meV": [25, 0, -23], "mean_distance_from_Ni_to_its_3_nearest_P_Å": [2.328, 2.336, 2.344]}, "saddle": {"change_in_formation_energy_meV": [18, 0, -20], "mean_distance_from_Ni_to_its_3_nearest_P_Å": [2.366, 2.372, 2.377]}, "barrier_eV": [0.747, 0.753, 0.757]}, "biaxial_strain_on_(0 0 1)_unless_another_is_named": {"strain_%": [-2.0, -1.0, 0.0, 1.0, 2.0], "stress_GPa": [-1.98, -0.96, 0.0, 0.9, 1.75], "volume_change_per_unit_strain": 0.91, "lowest_form": {"change_in_formation_energy_meV": [25, 14, 0, -15, -32], "mean_distance_from_Ni_to_its_3_nearest_P_Å": [2.335, 2.332, 2.336, 2.342, 2.349]}, "saddle": {"change_in_formation_energy_meV": [13, 9, 0, -15, -38], "mean_distance_from_Ni_to_its_3_nearest_P_Å": [2.372, 2.372, 2.372, 2.373, 2.374]}, "barrier_eV": [0.741, 0.749, 0.753, 0.754, 0.748]}, "uniaxial_stress_along_[1 1 0]_unless_another_is_named": {"strain_%": [-1.0, 0.0, 1.0], "stress_GPa": [-0.94, 0.0, 0.91], "volume_change_per_unit_strain": 0.45, "lowest_form": {"direction": ["[1 -1 0]", null, "[1 1 0]"], "change_in_formation_energy_meV": [-8, 0, -24], "mean_distance_from_Ni_to_its_3_nearest_P_Å": [2.331, 2.336, 2.336]}, "saddle": {"direction": ["[0 1 1]", null, "[0 1 -1]"], "change_in_formation_energy_meV": [-22, 0, -35], "mean_distance_from_Ni_to_its_3_nearest_P_Å": [2.368, 2.372, 2.366]}, "barrier_eV": [0.74, 0.753, 0.742]}}, "run_times": ["r²SCAN relaxation and search for lower states of the perfect supercell, in the DFT code (256 atoms): 238 s on 32 vCPUs (AMD EPYC).", "r²SCAN relaxation and search for lower states, in the DFT code (257 atoms): 765 s on 32 vCPUs (AMD EPYC 9755).", "r²SCAN relaxations and searches for lower states under strain of the perfect supercell, in the DFT code, 6 runs (256 atoms): 348 to 692 s each on 32 vCPUs (AMD EPYC).", "r²SCAN relaxations and searches for lower states under strain, in the DFT code (257 atoms): 5,241 s on 32 vCPUs (AMD EPYC 9755).", "r²SCAN saddle search and search for lower states, in the DFT code (257 atoms): 2,238 s on 32 vCPUs (AMD EPYC 9755).", "r²SCAN saddle searches and searches for lower states under strain, in the DFT code (257 atoms): 5,531 s on 32 vCPUs (AMD EPYC 9755).", "HSE06 relaxation and search for lower states of the perfect supercell, in the DFT code (256 atoms): 72 s on one H200.", "HSE06 relaxation and search for lower states, in the DFT code (257 atoms): 90 s on one H100.", "HSE06 saddle search and search for lower states, in the DFT code (257 atoms): 104 s on one H100.", "PBEsol relaxation and search for lower states of the perfect supercell, in the DFT code (256 atoms): 129 s on 32 vCPUs (AMD EPYC).", "PBEsol relaxation and search for lower states, in the DFT code (257 atoms): 276 s on 32 vCPUs (AMD EPYC 9755).", "PBEsol saddle search and search for lower states, in the DFT code (257 atoms): 1,060 s on 32 vCPUs (AMD EPYC 9755)."]}